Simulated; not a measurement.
{"formula": "As2O5", "space_group": "P4_12_12", "property": "quasiparticle band gap", "method": {"name": "G₀W₀ from r²SCAN, without phonons or spin–orbit coupling, but for the values that name the coupling", "program": "dft", "known_error": "In our tests on 25 oxides such as SnO₂, CaO and LaAlO₃, G₀W₀ from r²SCAN missed 12 measured band gaps by 0.4 eV on average, either way, and lay 0.3 above 13 edges of absorption."}, "notes": ["For the gap with spin–orbit coupling, each band edge is moved as the coupling moves it in r²SCAN.", "Excitons absorb light below this gap: by some tens of meV in a covalent semiconductor, by up to several tenths of an eV in an oxide, and by 1 to 4 eV where molecular ions or separate groups, such as NO₂⁻ or VO₄³⁻, hold them.", "The DFT code gives the quasiparticle levels, and our own scripts extrapolate them in plane waves and k-points and interpolate them onto a denser mesh of k-points.", "Coordinates of k are in the reciprocal axes of the conventional cell.", "The remaining notes are on the crystal's structure and ground state.", "A measured crystal that otherwise matches it is reported with a distortion to a lower symmetry, which the calculated one lacks."], "caution": "Some of these results are doubtful; see the notes after them.", "structure": {"cell": {"a": 8.609, "c": 4.634}, "sites": [["As", "4a", 0.0978, 0.0978, 0], ["As", "4a", 0.7159, 0.7159, 0], ["O", "4a", 0.4444, 0.4444, 0], ["O", "8b", 0.0244, 0.7552, 0.6742], ["O", "8b", 0.1554, 0.264, 0.7692]], "relaxed_in": "r²SCAN", "starting_structure": "a measured one from the Crystallography Open Database"}, "values": {"band_gap_eV": 4.63, "gap_type": "direct, or nearly so", "valence_top_at": "Γ", "conduction_bottom_at": "Γ", "least_direct_gap_eV": 4.63, "numerical_error_eV": 0.07, "quasiparticle_weight_at_valence_top": 0.78, "quasiparticle_weight_at_conduction_bottom": 0.82, "gap_between_the_same_states_in_r²SCAN_eV": 2.44, "gap_between_the_same_states_with_bare_exchange_eV": 12.5, "band_gap_with_spin_orbit_eV": 4.63, "least_direct_gap_with_spin_orbit_eV": 4.63}, "ground_state": {"method": "r²SCAN", "program": "dft", "energy_above_hull_meV_per_atom": 0, "band_gap_eV": 2.44, "magnetic_order": "none"}, "notes_on_the_results": {"notes": ["Other k-points, in another valley or along a flat band, lie so near an edge in energy that whether the gap is direct is too close to tell. Taken at face value, the valence band is 0.04 eV lower at a point near k = (0.25, 0.25, 0) than at Γ.", "On 32 k-points, with the screening and the empty bands cut off at 100 eV, G₀W₀'s gap is an unconverged 4.45 eV. Extrapolating the mesh, from 12 and 32 points, changes that by −0.01 eV. Extrapolating the basis, by runs with harder PAW files and cutoffs of up to 260 eV on a coarser mesh, and by a remainder that is fitted to higher cutoffs in small cells, changes it by +0.20 eV. The numerical error is about ±0.07 eV, mostly from the basis.", "Spin–orbit coupling changes r²SCAN's gap by under 0.02 eV."]}, "run_times": {"this_property": ["G₀W₀@r²SCAN quasiparticle energies with their ground state, 4 runs (28 atoms): from 37 s (2 k-points, 900 bands, 100 eV screening cutoff) to 2.9 min (12 k-points, 900 bands, 100 eV screening cutoff) on 4 vCPUs (Intel Xeon), summing to 6.2 min.", "G₀W₀@r²SCAN quasiparticle energies with their ground state, 2 runs (28 atoms): 58 s (2 k-points, 3,390 bands, 260 eV screening cutoff) and 3.1 min (32 k-points, 900 bands, 100 eV screening cutoff) on 16 vCPUs.", "r²SCAN single point with band energies (28 atoms, 24 k-points, bands at 8 k-points): 32 s on 4 vCPUs (Intel Xeon).", "r²SCAN+SOC single point with band energies (28 atoms, 24 k-points, with a search for the band edges over many further k-points): 47 s on 16 vCPUs (Intel Xeon).", "Together these used 1.8 vCPU-hours."]}}